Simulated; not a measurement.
{"formula": "Mn3Sn", "space_group": "P6_3/mmc", "property": "Raman spectrum", "method": {"name": "harmonic modes at Γ, from force constants by displacements in r²SCAN", "program": "The DFT code, with our own scripts for the modes and their symmetries", "known_error": "In our tests on 8 metals, half of 23 measured Raman lines were met within 2.1%, but three were 13 to 15% off."}, "notes": ["The lines' areas aren't calculated.", "The magnetic order has less symmetry than the atoms, and the modes are averaged over its domains, so any splitting that it causes is left out.", "Scattering by magnons is left out.", "The k-points can move a metal's low modes far: in our tests a denser mesh raised one by half in one metal, and made a large imaginary one real in another.", "The values leave out spin–orbit coupling.", "The remaining notes are on the crystal's structure and ground state.", "A real form can lie above another if it is made at high pressure or temperature. DFT can also misrank two forms, as r²SCAN puts rutile above anatase, and hcp Co above bcc.", "r²SCAN can give a metal moments that are too large, or that the real one lacks, and can choose the wrong order.", "r²SCAN's large moments on Mn made several metals' volumes over 5% too large in our tests."], "caution": "Some of these results are doubtful; see the notes after them.", "values": {"lines_allowed_by_symmetry": 5, "strongest_line_cm-1": null, "strongest_line_percent_of_area": null, "strongest_line_efficiency_1e-9_per_cm_per_sr": null, "total_efficiency_1e-9_per_cm_per_sr": null, "lines": [{"frequency_cm-1": 103, "symmetry": "E2g", "kinetic_energy_and_motion": "Sn 65%, Mn 35%"}, {"frequency_cm-1": 118, "symmetry": "E2g", "kinetic_energy_and_motion": "Mn 93%"}, {"frequency_cm-1": 141, "symmetry": "E1g", "kinetic_energy_and_motion": "Mn 100%"}, {"frequency_cm-1": 209, "symmetry": "A1g", "kinetic_energy_and_motion": "Mn 100%"}, {"frequency_cm-1": 211, "symmetry": "E2g", "kinetic_energy_and_motion": "Mn 72%, Sn 28%"}], "optical_modes_by_where_symmetry_allows_them": {"Raman": "A1g + E1g + 3E2g", "infrared": "A2u + 2E1u", "neither Raman nor infrared": "A2g + 2B1g + B1u + B2u + E2u"}}, "structure": {"cell": {"a": 5.743, "c": 4.621}, "sites": [["Mn", "6h", 0.8381, 0.6762, 0.25], ["Sn", "2c", "1/3", "2/3", 0.25]], "relaxed_in": "r²SCAN", "starting_structure": "a measured one from the Crystallography Open Database"}, "ground_state": {"method": "r²SCAN", "program": "dft", "energy_above_hull_meV_per_atom": 17, "magnetic_order": "antiferromagnetic"}, "notes_on_the_results": {"notes": ["In r²SCAN the crystal has no gap, so any laser would be in resonance.", "A separate calculation of its harmonic spectrum, by frozen waves, found no imaginary mode at its own wavevectors.", "The remaining notes are on the crystal's structure and ground state.", "The crystal lies 17 meV per atom above another structure of this formula, one built by analogy with a form of Ni₃Sn, in space group Pm-3m.", "A non-collinear magnetic order, of which none was calculated, is likely to be lower.", "In its magnetic order, a distortion strains the crystal by up to 0.4% and shifts atoms by up to 0.04 Å, which is averaged out in the structure that is given."]}, "run_times": {"this_property": ["r²SCAN finite-difference Γ-point phonons with their ground state (16 atoms, 336 k-points, spin-polarised): 30 min on 16 vCPUs (AMD EPYC)."]}}